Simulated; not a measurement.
{"formula": "C28H38Cl2Cu2N2P2PtS2", "space_group": "P-1", "property": "band gap under pressure", "method": {"name": "r²SCAN+rVV10, from cells of slightly less and more volume with the shape and atoms relaxed, at 0 K", "program": "dft", "known_error": "In our tests of r²SCAN on nine mostly stiff crystals without moments, the gap's dE/d ln V was on average 1.0 eV from the measured one and its dE/dP 7 meV per GPa, though a soft crystal's error per GPa can be many times that."}, "notes": ["Its molecules, chains or layers are only weakly bound to one another, so the modulus, and any slope per GPa, is rough.", "The slopes leave out spin–orbit coupling, which can change them.", "The remaining notes are on the crystal's structure and ground state.", "r²SCAN binds monovalent Cu in halides too weakly against divalent Cu and the metal, by 0.3 to 0.5 eV for each Cu atom in our tests against measurement. So it makes the real CuCl, CuBr and CuI unstable, and halides with less Cu too stable.", "r²SCAN+rVV10 puts Cu's and Ag's filled d levels too high, so such a compound's gap is typically 0.6 to 1.1 eV too narrow, and can close."], "caution": "Some of these results are doubtful; see the notes after them.", "structure": {"cell": {"a": 9.071, "b": 9.464, "c": 9.82, "alpha": 102.41, "beta": 95.78, "gamma": 89.68}, "sites": [["N", "2i", 0.0304, 0.7204, 0.5352], ["H", "2i", 0.0287, 0.3588, 0.929], ["H", "2i", 0.0316, 0.6067, 0.8124], ["H", "2i", 0.0841, 0.6521, 0.2339], ["H", "2i", 0.1173, 0.1603, 0.6348], ["H", "2i", 0.1526, -0.0129, 0.6735], ["H", "2i", 0.1677, 0.0701, 0.3632], ["H", "2i", 0.1649, 0.6802, 0.0841], ["H", "2i", 0.1429, 0.486, 0.7016], ["H", "2i", 0.1771, 0.8959, 0.4065], ["H", "2i", 0.2179, 0.6561, 0.8014], ["H", "2i", 0.2296, 0.1438, 0.7916], ["H", "2i", 0.2228, 0.3694, 0.3982], ["H", "2i", 0.2842, 0.9355, 0.2765], ["H", "2i", 0.3403, 0.5923, 0.5383], ["H", "2i", 0.3327, 0.84, 0.6064], ["H", "2i", 0.4116, 0.4417, 0.036], ["H", "2i", 0.475, 0.329, 0.8249], ["H", "2i", 0.4877, 0.7568, 0.6836], ["H", "2i", 0.4935, 0.9442, 0.6824], ["Pt", "1a", 0, 0, 0], ["Cu", "2i", 0.3603, 0.0888, 0.0412], ["C", "2i", 0.0656, 0.6959, 0.1394], ["C", "2i", 0.0692, 0.6671, 0.6277], ["C", "2i", 0.1188, 0.5996, 0.7424], ["C", "2i", 0.1335, 0.1006, 0.7185], ["C", "2i", 0.1556, 0.1489, 0.0833], ["C", "2i", 0.1792, 0.9545, 0.3223], ["C", "2i", 0.2438, 0.2547, 0.1281], ["C", "2i", 0.2874, 0.436, 0.3486], ["C", "2i", 0.307, 0.3899, 0.2062], ["C", "2i", 0.3542, 0.5625, 0.4278], ["C", "2i", 0.3956, 0.4761, 0.1459], ["C", "2i", 0.4416, 0.648, 0.367], ["C", "2i", 0.4532, 0.8381, 0.6241], ["C", "2i", 0.4607, 0.6034, 0.2243], ["P", "2i", 0.0299, 0.888, 0.188], ["S", "2i", 0.4674, 0.1924, 0.54], ["Cl", "2i", 0.3998, 0.8472, 0.9771]], "relaxed_in": "r²SCAN+rVV10", "starting_structure": "a measured one from the Crystallography Open Database"}, "values": {"gap_slope_with_pressure_meV_per_GPa": -32.8, "gap_slope_with_log_volume_eV": 0.34, "least_direct_gap_slope_with_log_volume_eV": 0.42, "hydrostatic_bulk_modulus_GPa": 10.4}, "ground_state": {"method": "r²SCAN+rVV10", "program": "dft", "energy_above_hull_meV_per_atom": 208, "band_gap_eV": 2.54, "band_gap_with_spin_orbit_eV": 2.51, "magnetic_order": "none"}, "notes_on_the_results": {"notes": ["With 2% less and more volume (steps of 0.02 in ln V), and the shape and atoms relaxed, the pressure changes by +0.23 and −0.19 GPa, which is a bulk modulus of 10.4 GPa. Each 1% of volume changes a by 0.39%, b by 0.27% and c by 0.37%, and the angles too.", "The r²SCAN+rVV10 gap changes by −7 meV when squeezed and by +7 meV when stretched, so dE/d ln V is 0.34 eV and dE/dP is −32.8 meV per GPa.", "The least direct gap changes by −9 meV when squeezed and by +8 meV when stretched, so its dE/d ln V is 0.42 eV and its dE/dP is −40.8 meV per GPa.", "A slope of under 1 eV in the volume is within the method's error, so even its sign is unsure.", "The remaining notes are on the crystal's structure and ground state.", "Its volume ends 5% smaller than in the measured structure from which it began. The calculation leaves out thermal and zero-point expansion."]}, "run_times": {"this_property": ["r²SCAN+rVV10 relaxation in a fixed cell, 11 runs (77 atoms, 48 k-points): from 28 s (1 step) to 3.1 min (10 steps) on 16 vCPUs, summing to 19 min.", "r²SCAN+rVV10 single point with band energies, 3 runs (77 atoms, 18 k-points): from 22 s (bands at 30 k-points) to 49 s (bands at 31 k-points) on 16 vCPUs, summing to 99 s.", "Together these used 5.5 vCPU-hours."]}}